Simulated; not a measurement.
{"formula": "SrCaCu(PO4)2", "space_group": "P-1", "property": "surface energy and band edges", "of": {"face": "(0 1 -1)", "termination": "O, with O at 0.20 Å and CuO2 at 0.80 Å beneath it as cut"}, "method": {"name": "r²SCAN on a slab, with HSE06 for the band edges that are marked so", "program": "dft", "known_error": "Magnets with a gap are untested, and on ten faces of other crystals ionisation energies were on average 0.8 eV too low in r²SCAN and 0.4 eV off in HSE06, and up to 1.7 and 1.1 too low."}, "notes": ["The slab was started in the crystal's magnetic order, and no other was tried at the face.", "The band edges are the crystal's own, and leave out the face's states in the gap.", "The moments are sizes, for each element's outermost atoms, however deep those lie. Each is within a sphere whose radius is about 0.4 of its atom's shortest bond, so a change in that bond at the face changes the value by that alone.", "The cut breaks 3.8 Ca–O (2.34 Å), 3.8 Cu–O (1.96 Å) and 3.8 Sr–O (2.84 Å) bonds per nm², for the two new faces together.", "The slab's atoms weren't shaken in DFT, so any distortion that orders the orbitals at the face may have been missed. In our tests with a U on six faces whose ions have a choice of orbitals, shaking lowered two surface energies, by 12 and 23%.", "The slab is bare and stoichiometric. A learned potential (PET-OMat) chose its cut and starting positions, from which r²SCAN relaxed it, with its middle held. A reconstruction may have been missed.", "The remaining notes are on the crystal's structure and ground state.", "r²SCAN can choose the wrong magnetic order, or give one to a crystal that really has none."], "caution": "The crystal's structure or ground state is in some doubt; see the notes after the results.", "values": {"surface_energy_J_per_m2": 0.57, "ionisation_energy_eV": 6.39, "electron_affinity_eV": 4.45, "ionisation_energy_hse06_eV": 7.52, "electron_affinity_hse06_eV": 3.29, "gap_at_face_eV": 1.12, "filled_surface_states_above_valence_top_eV": 0.17, "empty_surface_states_below_conduction_bottom_eV": 0.66, "tensile_surface_stress_averaged_over_directions_N_per_m": 1.0, "outer_atoms_move_out_from_slab_middle_A": {"O": -0.09}, "moment_within_spheres_of_topmost_atoms_μB": {"Cu": 0.63}, "their_moment_within_spheres_in_the_crystal_μB": {"Cu": 0.7}}, "structure": {"cell": {"a": 5.838, "b": 6.773, "c": 9.135, "alpha": 108.15, "beta": 103.42, "gamma": 98.05}, "sites": [["Sr", "2i", 0.2081, 0.193, 0.4263], ["Ca", "2i", 0.5209, 0.4195, 0.1681], ["Cu", "2i", 0.1482, 0.8427, 0.0405], ["P", "2i", 0.121, 0.585, 0.27], ["P", "2i", 0.3497, 0.0314, 0.7932], ["O", "2i", 0.0988, 0.4023, 0.1089], ["O", "2i", 0.0906, 0.4563, 0.6632], ["O", "2i", 0.1554, 0.9272, 0.8547], ["O", "2i", 0.1332, 0.7964, 0.2387], ["O", "2i", 0.2367, 0.9954, 0.6175], ["O", "2i", 0.3632, 0.5816, 0.3819], ["O", "2i", 0.4328, 0.082, 0.1865], ["O", "2i", 0.4538, 0.2689, 0.8979]], "relaxed_in": "r²SCAN", "starting_structure": "a calculated one from the Materials Project", "slab": {"atoms": 104, "thickness_A": 24.7, "surface_cell": {"a": 5.84, "b": 9.43, "gamma": 72.9}}}, "ground_state": {"method": "r²SCAN", "program": "dft", "energy_above_hull_meV_per_atom": 23, "magnetic_order": "antiferromagnetic"}, "notes_on_the_results": {"notes": ["The remaining notes are on the crystal's structure and ground state.", "Without a U, the gap in r²SCAN of a compound with moments on an open d shell can be several times too narrow."]}, "run_times": {"this_property": ["The learned potential PET-OMat, first guess at the structure, which DFT may not use (52 atoms): 17 s on 4 vCPUs (Intel Xeon).", "The learned potential PET-OMat, screening and relaxations of candidate slabs, 6 runs: from 10 s (at most 96 atoms) to 25 min (at most 200 atoms, 11 faces) on 16 vCPUs (AMD EPYC), summing to 35 min.", "r²SCAN relaxation in a fixed cell, 2 runs (6 k-points, spin-polarised, cell with vacuum, 6 steps): 98 s (104 atoms) and 2.4 min (52 atoms) on 16 vCPUs.", "r²SCAN single point, 3 runs (52 atoms, spin-polarised): from 57 s (24 k-points) to 1.7 min (12 k-points, cell with vacuum) on 4 vCPUs (Intel Xeon), summing to 4.1 min.", "r²SCAN single point (104 atoms, 8 k-points, spin-polarised, cell with vacuum): 1.8 min on 16 vCPUs (AMD EPYC).", "r²SCAN relaxation in a fixed cell, 4 runs (spin-polarised, cell with vacuum): from 1.8 min (104 atoms, 6 k-points, 6 steps) to 11 min (156 atoms, 8 k-points, 8 steps) on 16 vCPUs (Intel Xeon), summing to 21 min.", "r²SCAN single point, 8 runs (spin-polarised): from 29 s (52 atoms, 6 k-points, cell with vacuum) to 7.7 min (156 atoms, 10 k-points, cell with vacuum) on 16 vCPUs, summing to 22 min.", "r²SCAN single point with band energies, 4 runs (spin-polarised): from 52 s (52 atoms, 16 k-points, bands at 1 k-point) to 10 min (156 atoms, 10 k-points, bands at 22 k-points, cell with vacuum) on 16 vCPUs (Intel Xeon), summing to 25 min.", "HSE06 single point with band energies (52 atoms, 16 k-points, bands at 1 k-point, spin-polarised): 57 s on 32 vCPUs (Intel Xeon).", "HSE06 single point, 3 runs (spin-polarised, cell with vacuum): from 4.7 min (52 atoms, 6 k-points) to 14 min (104 atoms, 3 k-points) on 16 vCPUs (Intel Xeon), summing to 26 min.", "Together these used 37 vCPU-hours.", "These runs were for 3 cuts of its faces together."]}}